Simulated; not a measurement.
{"material": "amorphous Sn₆₂In₂₁Ga₁₇ oxide", "family": "amorphous oxide semiconductors", "design": {"base": "Sn", "second": "Ga", "second_percent": 17, "third": "In", "third_percent": 21, "fourth": null, "fourth_percent": 0}, "nominal_atomic_percent": {"Ga": 6.05, "In": 7.47, "O": 64.41, "Sn": 22.06}, "method": "One cell of this glass, which learned potentials quenched from the melt and DFT then relaxed. One cell's values scatter about the glass's. Springs kept the hot anions from pairing. So fast a quench leaves more disorder than a real glass has, and the composition may really crystallise or unmix. VASP then calculated the cells in r²SCAN+rVV10 at one k-point, without spin. A cell counts as relaxed if no force is over 0.15 eV/Å. A learned potential proposes how the ions follow a strain or a field, and directions in which it slides are pinned. That can leave one cell's modulus a fifth too high. The moduli are Voigt's averages, an upper bound. Neighbours are counted within 1.32 times the cation's usual distance to its three nearest anions, and their means are over the cations. The mean bond length averages each kind of bond's median. The formation energy is from the elements' crystals and molecules, whose runs had their own cutoff and k-meshes, with no correction. The electrons' responses are plain r²SCAN's. ε∞ is from our DFT code, by perturbation theory on a 3×3×3 mesh, with the cells as VASP had relaxed them. The ions' part of κ is VASP's, with Born charges from a finite field at one k-point. The spectrum is VASP's, of independent electrons on a 3×3×3 mesh, with the empty bands raised by HSE06's shift. Tauc's line is fitted where α is 30,000 to 200,000 per cm, and no gap is given where it ends well below the cells' lowest transitions. The index is at 633 nm, from our DFT code's ε∞, with that spectrum's dispersion.", "check_against_measurements": {"summary": "Against measurements on dense films and bulk glasses of oxides and oxynitrides, this method's mean error, and its root-mean-square error in a change, were: density 1% low and 5% (45 cases); Young's modulus 18% low and 21% (29 cases); index 1% high and 3% (34 cases); dielectric constant κ 3% low and 37% (76 cases); Tauc gap 13% low and 23% (31 cases, and 1 with no value). Over amorphous materials of all sorts, they were 1% high and 2% for 50 bond lengths, and 1% high and 13% for 53 coordination numbers. No formation energy or thermal conductivity was compared. Those cases had ε∞ from VASP's finite field at one k-point, so the index and κ with our DFT code's ε∞ haven't been compared with measurements.", "properties": {"density": {"bar": "met", "least_change_taken_as_resolved": "12%"}, "Young's modulus": {"bar": "missed, with an error in a change of 21% (23% among films), against a bar of 11% and 64% for predicting no change", "least_change_taken_as_resolved": "26%"}, "refractive index": {"bar": "missed, with an error in a change of 4.1% among films, against a bar of 3.5% and 19% for predicting no change", "least_change_taken_as_resolved": "7%"}, "dielectric constant κ": {"bar": "missed, with an error in a change of 37% (45% among films), against a bar of 15% and 90% for predicting no change", "least_change_taken_as_resolved": "57%"}, "mean bond length": {"bar": "missed, with an error in a change of 2.7% among films, against a bar of 2% and 22% for predicting no change", "least_change_taken_as_resolved": "4%"}, "mean coordination number": {"bar": "missed, with an error in a change of 13% (15% among films), against a bar of 10% and 69% for predicting no change", "least_change_taken_as_resolved": "17%"}}}, "atoms_in_the_cell": {"Ga": 6, "In": 8, "O": 65, "Sn": 22}, "density_g_per_cm3": 6.514, "youngs_modulus_gpa": 137.692, "mean_coordination": 5.694, "mean_bond_length_angstrom": 2.071, "formation_energy_ev_per_atom": -1.8, "static_dielectric_constant": 13.521, "refractive_index": 2.118, "bulk_modulus_gpa": 116.807, "shear_modulus_gpa": 52.815, "electronic_dielectric_constant": 4.258, "hse06_gap_between_levels_at_gamma_ev": 2.127, "failures": [], "structure_from_the_learned_potential": {"cubic_cell_side_angstrom": 10.85, "positions_angstrom": {"Ga": [[2.4, 0.465, 4.916], [3.488, 2.955, 7.42], [0.93, 2.836, 6.426], [5.492, 9.255, 4.573], [6.339, 5.361, 0.413], [8.314, 7.284, 5.668]], "In": [[6.179, 3.805, 3.26], [4.801, 8.329, 0.009], [4.17, 6.442, 2.7], [6.19, 9.072, 7.765], [9.921, 0.481, 5.082], [8.188, 8.675, 10.801], [1.562, 6.846, 0.26], [0.318, 6.289, 6.371]], "O": [[9.598, 9.743, 9.642], [10.629, 4.1, 2.65], [0.861, 6.599, 4.334], [7.321, 1.39, 9.592], [1.294, 2.92, 0.398], [4.009, 2.0, 0.855], [10.576, 6.974, 1.64], [10.327, 0.078, 7.08], [4.586, 7.676, 7.295], [0.81, 1.149, 4.137], [5.052, 2.059, 4.056], [7.724, 5.17, 1.864], [7.146, 4.531, 7.767], [3.369, 5.279, 4.318], [3.918, 4.89, 7.198], [9.386, 1.511, 2.188], [8.993, 6.706, 3.929], [5.888, 7.1, 1.458], [0.154, 5.37, 10.442], [5.619, 10.413, 5.997], [6.622, 2.055, 2.034], [8.292, 6.43, 10.435], [2.064, 0.743, 9.33], [3.093, 7.751, 9.529], [8.09, 9.889, 7.549], [9.679, 9.801, 3.655], [1.348, 9.035, 3.46], [10.015, 8.185, 5.836], [7.55, 7.353, 7.393], [2.864, 5.076, 10.214], [10.258, 7.02, 8.261], [9.384, 3.458, 0.19], [4.237, 7.92, 4.373], [7.892, 0.587, 4.542], [8.215, 8.492, 1.982], [6.725, 3.682, 10.509], [5.986, 10.177, 2.989], [4.34, 10.15, 8.652], [2.267, 5.54, 1.885], [1.168, 8.939, 0.363], [10.268, 1.43, 9.61], [7.303, 3.259, 4.952], [5.276, 2.44, 6.927], [1.009, 9.283, 8.509], [4.306, 2.577, 9.151], [1.119, 0.417, 1.242], [10.074, 2.473, 5.918], [2.55, 1.982, 6.094], [1.563, 3.304, 8.122], [7.055, 8.242, 4.62], [4.869, 4.594, 1.616], [3.301, 7.931, 1.466], [3.312, 0.046, 3.295], [7.874, 10.804, 0.787], [1.072, 4.455, 5.622], [6.437, 8.984, 9.838], [2.253, 3.063, 2.829], [5.522, 6.281, 9.855], [2.183, 7.09, 6.971], [5.974, 5.771, 3.925], [9.101, 5.598, 6.278], [2.558, 9.887, 6.006], [7.75, 1.907, 7.16], [9.644, 4.083, 8.288], [4.137, 10.343, 0.745]], "Sn": [[3.888, 6.044, 8.814], [8.033, 2.029, 0.609], [0.192, 3.451, 9.649], [2.297, 9.69, 1.92], [0.606, 10.573, 10.166], [8.552, 5.909, 8.491], [6.317, 2.932, 8.666], [3.849, 0.783, 10.017], [6.349, 1.459, 5.522], [0.483, 2.094, 2.239], [10.03, 8.958, 7.69], [9.667, 5.239, 1.145], [3.043, 3.82, 0.986], [8.068, 10.498, 2.729], [2.828, 9.034, 7.749], [8.823, 0.696, 8.391], [1.448, 4.808, 3.655], [3.729, 6.543, 5.775], [10.546, 7.969, 3.434], [4.883, 0.934, 2.362], [8.574, 3.685, 6.413], [7.275, 6.97, 2.951]]}}, "structure_relaxed_by_dft": {"cubic_cell_side_angstrom": 10.834, "positions_angstrom": {"Ga": [[2.399, 0.452, 4.901], [3.475, 2.951, 7.409], [0.925, 2.814, 6.415], [5.465, 9.254, 4.556], [6.35, 5.366, 0.403], [8.303, 7.277, 5.664]], "In": [[6.173, 3.813, 3.256], [4.798, 8.317, 0.007], [4.156, 6.431, 2.688], [6.183, 9.07, 7.744], [9.905, 0.474, 5.079], [8.178, 8.665, 10.791], [1.546, 6.84, 0.261], [0.329, 6.274, 6.367]], "O": [[9.583, 9.73, 9.635], [10.61, 4.092, 2.658], [0.861, 6.586, 4.328], [7.286, 1.38, 9.572], [1.287, 2.918, 0.402], [3.997, 1.996, 0.85], [10.55, 6.971, 1.637], [10.322, 0.092, 7.082], [4.603, 7.66, 7.274], [0.809, 1.144, 4.128], [5.033, 2.065, 4.048], [7.706, 5.149, 1.89], [7.119, 4.537, 7.739], [3.374, 5.256, 4.312], [3.937, 4.873, 7.183], [9.373, 1.498, 2.18], [8.98, 6.693, 3.923], [5.886, 7.095, 1.453], [0.145, 5.363, 10.431], [5.611, 10.405, 5.99], [6.609, 2.064, 2.02], [8.254, 6.394, 10.442], [2.068, 0.739, 9.326], [3.091, 7.745, 9.511], [8.082, 9.878, 7.532], [9.664, 9.783, 3.652], [1.348, 9.032, 3.453], [10.012, 8.176, 5.83], [7.541, 7.35, 7.396], [2.846, 5.068, 10.193], [10.235, 7.01, 8.267], [9.372, 3.447, 0.203], [4.211, 7.913, 4.355], [7.876, 0.588, 4.536], [8.191, 8.487, 1.985], [6.729, 3.683, 10.482], [5.982, 10.173, 2.972], [4.342, 10.141, 8.627], [2.253, 5.529, 1.881], [1.161, 8.925, 0.357], [10.243, 1.431, 9.608], [7.292, 3.262, 4.937], [5.262, 2.422, 6.925], [1.011, 9.267, 8.494], [4.293, 2.592, 9.154], [1.121, 0.417, 1.243], [10.051, 2.471, 5.891], [2.549, 1.959, 6.089], [1.559, 3.3, 8.115], [7.035, 8.235, 4.621], [4.864, 4.592, 1.61], [3.294, 7.916, 1.46], [3.324, 0.028, 3.29], [7.852, 10.791, 0.776], [1.078, 4.441, 5.619], [6.434, 8.965, 9.816], [2.259, 3.048, 2.829], [5.507, 6.27, 9.827], [2.202, 7.058, 6.96], [5.956, 5.775, 3.946], [9.099, 5.59, 6.26], [2.582, 9.86, 5.997], [7.743, 1.912, 7.148], [9.617, 4.071, 8.281], [4.145, 10.324, 0.733]], "Sn": [[3.869, 6.033, 8.797], [8.02, 2.024, 0.601], [0.188, 3.449, 9.639], [2.3, 9.673, 1.912], [0.603, 10.562, 10.15], [8.527, 5.897, 8.489], [6.3, 2.94, 8.65], [3.861, 0.78, 9.992], [6.335, 1.464, 5.511], [0.483, 2.088, 2.243], [10.019, 8.948, 7.683], [9.646, 5.227, 1.159], [3.038, 3.813, 0.98], [8.059, 10.491, 2.722], [2.829, 9.012, 7.74], [8.805, 0.7, 8.377], [1.452, 4.793, 3.656], [3.763, 6.519, 5.761], [10.536, 7.961, 3.436], [4.875, 0.943, 2.355], [8.56, 3.684, 6.399], [7.259, 6.966, 2.956]]}}, "run_times": ["r²SCAN response to a field in our DFT code, 4 runs (101 to 104 atoms): 28 to 35 s each on one H100."]}